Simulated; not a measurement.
{"formula": "Sr2Au3Al4Sn", "space_group": "P-4m2", "property": "orbital make-up of the electronic states", "method": {"name": "r²SCAN, with Löwdin's projections of the states", "program": "our DFT code", "known_error": "In our tests on 61 crystals, our DFT code and VASP agreed within 0.05 eV on a centre and 1 point on a share nine times in ten, but another choice of orbitals often changes a share by 10 to 60% of itself, and typically moves a centre by 0.1 eV, or by 0.3 for an early metal's d and 0.7 for a metal's p."}, "notes": ["Our DFT code projects the states on free atoms' orbitals, made orthogonal by Löwdin's method, and our own script averages over energy, so counts and shares are approximate.", "A shell's centre is the mean energy of the middle 80% of its filled states, over all its element's atoms, and its marks are the means around their 10% and 90% points. Its count includes its share of the bonds, so a formally empty shell has one too.", "Energies are from the Fermi level, and states are counted down to −12 eV, or −17 for Al 3p, Sn 5s and Sn 5p. A shell may have gaps between its marks, so its centre is a mean and needn't be a level. Weight in a distant band can pull a mark far out, and the centre too.", "Densities of states are of both spins, and are converged to about 5%, except beside narrow peaks and in dips. Those at the Fermi level are averaged over about 0.1 eV, so beside a steep edge they take in its tail.", "The rest of the states lies in shells that aren't named, such as most elements' outer s, or in no orbital, as between the atoms. Most metals' empty p shells aren't projected on, so their neighbours' counts and shares take in part of that weight.", "The empty d shell of Sr is projected on for the shares, and not for the counts.", "The d shell of Sr is wide enough to take in part of the neighbours' states, so its weight at the Fermi level can be too high.", "These states are calculated without spin–orbit coupling, which would split Au 5d and Sn 5p."], "structure": {"cell": {"a": 4.478, "c": 10.937}, "sites": [["Sr", "2g", 0, 0.5, 0.2563], ["Au", "1a", 0, 0, 0], ["Au", "2g", 0, 0.5, 0.6229], ["Al", "1c", 0.5, 0.5, 0.5], ["Al", "1d", 0, 0, 0.5], ["Al", "2g", 0, 0.5, 0.8537], ["Sn", "1b", 0.5, 0.5, 0]], "relaxed_in": "r²SCAN", "starting_structure": "a calculated one from the Alexandria database"}, "values": {"filled_shells": {"Au 5d": {"electrons_per_atom": 9.6, "centre_eV": -5.35, "lower_mark_eV": -6.3, "upper_mark_eV": -4.2}, "Al 3p": {"electrons_per_atom": 2.5, "centre_eV": -3.0, "lower_mark_eV": -7.1, "upper_mark_eV": -0.4}, "Sn 5s": {"electrons_per_atom": 1.3, "centre_eV": -7.88, "lower_mark_eV": -10.0, "upper_mark_eV": -2.6}, "Sn 5p": {"electrons_per_atom": 3.0, "centre_eV": -3.56, "lower_mark_eV": -7.0, "upper_mark_eV": -0.9}}, "states_at_the_fermi_level_per_eV_per_atom": 0.38, "mean_states_per_eV_per_atom_in_ranges_from_the_fermi_level": {"−1.5 to 0 eV": 0.41, "−0.3 to 0 eV": 0.39, "0 to 0.3 eV": 0.38, "0 to 1.5 eV": 0.3}, "shares_at_the_fermi_level_percent": {"Al 3p": 44, "Sr 4d": 24, "Au 5d": 6, "Sn 5p": 6, "Sn 5s": 1, "the rest": 18}, "states_at_the_fermi_level_per_eV_per_atom_of_its_element": {"Sr 4d": 0.46, "Au 5d": 0.079, "Al 3p": 0.42, "Sn 5s": 0.034, "Sn 5p": 0.22}}, "ground_state": {"method": "r²SCAN", "program": "our DFT code", "energy_above_hull_meV_per_atom": 42, "magnetic_order": "none"}, "notes_on_the_results": {"notes": ["Within 1.5 eV of the Fermi level the density of states, per eV and atom and averaged over about 0.1 eV, is highest (0.53) at −0.70 eV. Within 1.5 eV of the Fermi level it is lowest (0.15) at the upper end of that range."]}, "run_times": {"this_property": ["Our DFT code, r²SCAN single point with density of states, 2 runs (10 atoms, 256 k-points, 1,350-point k-mesh for the density of states): 30 to 31 s each on 16 vCPUs (AMD EPYC).", "Of these, the runs added for the analysis of the shells (methods run: r²SCAN) used 8.0 vCPU-minutes.", "Of these, the runs added for the analysis of the Fermi level (methods run: r²SCAN) used 8.3 vCPU-minutes.", "A calculation may also rest on runs that weren't added for it."]}}